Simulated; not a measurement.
{"material": "amorphous SiO₂/largely crystalline HfO₂ with an oxide layer of In, at 10.9×10¹⁴ cations/cm²", "family": "thinner and thicker dipole layers between amorphous silica and largely crystalline hafnia", "design": {"dopant": "In", "codopant": null, "share": 50, "cations": 12}, "added_cations_1e14_per_cm2": {"In": 10.88}, "method": "Learned potentials made this structure. NEP89 quenched the two films, and PET-MAD relaxed them, and then, with every mass set to 25 u, melted the middle of the stack at 5000 K, held it at 3200 K for 4.5 ps, cooled it to 1400 K in 9 ps and then to 100 K, and relaxed it. r²SCAN at 500 eV (PAW, Γ point, dipole correction) then relaxed it for up to 12 steps, towards 0.12 eV/Å. Atoms tagged 0 stayed where the potentials put them, and those tagged 2 moved as one body. The undoped stacks' and crystalline oxides' values were calculated beforehand in the DFT code, with the same PAW files. A threshold shift is the vacuum step of a blank, which is the same stack with a layer of HfO₂, less this stack's. The blank's layer has as many cations as this one. What HSE06 adds to the blank is taken from a blank with eight. No cell was tested for whether bonds still join the silica to the hafnia.", "check_against_measurements": "At this dose the method failed its check. With La, Al and Y, mean shifts from the blank were 0.37 V off, where predicting no shift gives 0.29, though the three came out in the measured order. From the stack with no layer, which wasn't the check's zero, they were 0.20 V off. The measured values were interpolated or scaled from other doses, and the other elements and quantities are unchecked at this one. No measured shift was compared for In.", "limits": "There is no silicon channel, gate metal or fixed charge, and the layer was put at the interface by hand. The potentials have no explicit long-range electrostatics. PET-MAD's energies favour large dipoles more than r²SCAN's do, so it probably exaggerates differences between layers. The slab's free faces can set its gap. The melt's height is fixed by an assumed volume for each oxide, which the added thickness mostly repeats.", "note": "This is one small glass. Its step scatters from glass to glass by 0.6 to 1.2 V, depending on the layer, so only the mean of many is a prediction. A state's shares are as the DFT code divides it among the atoms, and another division would give other shares.", "zero_of_the_shifts": "The blank only adds HfO₂ to HfO₂, which should shift nothing, yet its vacuum step lies 0.41 ± 0.05 V from that of the stack with no layer, for an unknown cause. So the zero of these shifts is unsure by about that much, and those from the blank were mostly more negative than the measured ones. This layer's mean shift is negative from the blank and positive from the stack with no layer, so the calculation doesn't show which way it moves a threshold.", "threshold_shift_of_all_cells_V": {"mean": -0.212, "standard_error": 0.07, "cells": 126, "mean_from_the_stack_with_no_layer": 0.197}, "r2SCAN": {"vacuum_step_hafnia_less_silica_eV": -2.126, "slab_gap_eV": 2.465, "highest_filled_state_shares": {"O": 0.96, "Si": 0.03, "Hf": 0.0, "In": 0.01}, "lowest_empty_state_shares": {"O": 0.55, "Si": 0.04, "Hf": 0.02, "In": 0.39}, "threshold_shift_V": 0.575, "largest_force_left_eV_per_angstrom": 0.718, "dopants": {"In": {"effective_coordination_number": 4.52, "oxygen_bond_angstrom": 2.114, "share_of_its_oxygens_on_Si": 0.63, "share_of_its_oxygens_on_Hf": 0.31}}, "Si_O_Si_bridges": 37, "oxygens_on_one_Si": 22, "O_O_bonds": 0}, "structure_from_the_learned_potentials": {"cell_angstrom": [10.5, 10.5, 30.0], "elements": "O Si Si O O O Si O O O O Si O Si Si O Si Si O O O Si Si O O O O O O O O O Si O O O Si Si O O O Si O O O O Si O Si O Si O O O O Si O O Si Si O O Si Si O O Si O Si O O O Hf O O Hf O O Hf O O O Hf Hf Hf O O Hf O O Hf O O Hf O O O Hf O O O O O O Hf Hf O O O O O O O O O O O Hf Hf O O O O O O Hf Hf O O Hf O O Hf Hf Hf O O O O Hf O Hf Hf Hf In O O O O In O O O O O In In In O O In In In O O O In In O O O O In In", "tags": "110111100111101011111011101101111001010000000011000001100111110010010000122122112221122122111222111111122111211212221221112122122211222221111221111111111111111111111111111111", "positions_angstrom": [[1.543, 2.786, 9.669], [1.805, 8.063, 9.27], [0.545, 3.571, 8.722], [6.36, 5.309, 12.729], [9.926, 4.117, 9.808], [8.433, 3.798, 11.902], [3.944, 0.784, 14.564], [4.433, 6.752, 5.135], [5.133, 9.379, 5.631], [9.078, 7.541, 11.921], [4.861, 5.511, 9.383], [8.517, 3.48, 10.304], [6.366, 7.702, 14.842], [8.955, 9.348, 6.771], [6.754, 1.657, 14.008], [5.259, 4.156, 5.191], [9.972, 6.864, 10.829], [0.231, 9.4, 14.717], [0.107, 0.563, 10.097], [6.722, 9.043, 12.501], [5.817, 3.269, 19.678], [8.358, 6.497, 8.025], [1.601, 1.2, 10.008], [2.534, 1.493, 15.052], [0.552, 3.496, 13.128], [4.256, 7.725, 7.572], [9.058, 6.577, 9.496], [0.407, 5.699, 11.495], [6.817, 6.023, 7.948], [7.182, 0.617, 15.15], [0.414, 8.979, 21.092], [9.63, 8.164, 14.781], [6.905, 10.35, 11.507], [9.848, 2.943, 7.747], [9.446, 10.3, 7.985], [7.198, 1.111, 12.531], [4.066, 5.213, 5.569], [1.248, 4.912, 12.659], [5.896, 3.523, 7.601], [5.955, 1.586, 5.675], [10.474, 4.151, 5.458], [6.244, 3.152, 6.055], [1.408, 8.662, 7.808], [2.59, 8.597, 5.568], [10.284, 9.016, 5.846], [8.441, 7.936, 7.345], [2.443, 2.312, 16.612], [8.451, 1.936, 9.785], [6.064, 0.06, 6.289], [7.864, 3.404, 5.868], [1.165, 8.214, 6.275], [2.559, 4.74, 5.121], [1.379, 4.453, 7.624], [5.474, 0.085, 10.865], [2.137, 0.962, 11.535], [1.242, 4.994, 6.073], [0.971, 6.608, 6.104], [2.454, 6.584, 9.078], [7.647, 4.427, 13.18], [9.112, 0.458, 9.489], [8.114, 10.054, 10.427], [7.159, 4.185, 9.763], [9.262, 3.897, 6.533], [3.867, 6.323, 8.362], [2.528, 0.625, 8.863], [5.434, 0.229, 7.789], [4.122, 8.143, 5.974], [0.584, 8.0, 10.328], [6.134, 4.733, 8.662], [9.126, 5.378, 7.175], [7.634, 10.082, 6.132], [3.843, 5.244, 7.168], [3.959, 2.208, 19.603], [5.638, 7.62, 23.062], [5.636, 10.343, 22.869], [0.579, 2.213, 19.349], [9.137, 7.62, 23.061], [7.389, 5.134, 24.824], [0.452, 7.63, 19.592], [0.41, 3.778, 20.698], [9.14, 10.343, 22.869], [0.386, 2.693, 24.874], [9.137, 3.841, 24.45], [9.178, 5.128, 20.7], [7.437, 2.139, 19.372], [3.886, 5.134, 24.824], [9.135, 2.369, 23.061], [3.816, 7.518, 19.388], [3.886, 7.942, 24.876], [7.387, 2.692, 24.879], [9.266, 10.187, 20.659], [7.463, 1.008, 21.123], [5.535, 0.706, 19.18], [9.138, 9.09, 24.452], [0.388, 7.942, 24.875], [0.388, 10.385, 24.826], [7.364, 9.571, 17.481], [2.131, 4.828, 20.788], [9.241, 6.517, 19.279], [3.972, 0.971, 21.242], [4.684, 5.626, 18.908], [7.279, 5.84, 21.115], [0.359, 1.045, 21.168], [0.386, 5.135, 24.824], [2.138, 3.84, 24.45], [7.693, 7.995, 18.722], [3.859, 6.322, 21.205], [0.977, 6.326, 16.723], [7.387, 10.383, 24.826], [8.656, 3.636, 19.541], [2.784, 4.658, 12.224], [9.139, 5.094, 22.866], [4.522, 10.157, 15.602], [2.138, 10.343, 22.869], [5.638, 5.094, 22.868], [5.638, 2.369, 23.063], [5.663, 8.335, 19.218], [5.638, 3.841, 24.451], [7.387, 6.505, 23.35], [2.012, 6.214, 19.293], [7.283, 6.572, 17.424], [0.421, 6.289, 21.246], [2.138, 2.368, 23.061], [9.337, 1.066, 19.028], [3.887, 2.693, 24.877], [3.887, 1.254, 23.352], [5.423, 4.989, 20.677], [7.388, 7.942, 24.878], [2.136, 5.094, 22.867], [2.137, 9.09, 24.451], [2.211, 1.041, 19.449], [3.936, 8.96, 20.953], [0.386, 6.504, 23.349], [5.638, 9.09, 24.452], [0.386, 1.254, 23.351], [2.137, 7.62, 23.059], [3.887, 10.384, 24.827], [3.817, 3.701, 21.093], [1.199, 5.938, 13.955], [2.214, 10.079, 20.795], [3.817, 1.821, 17.405], [7.386, 1.254, 23.352], [3.887, 6.505, 23.35], [5.729, 9.905, 20.735], [4.363, 5.58, 13.026], [5.103, 1.854, 14.192], [3.684, 10.371, 13.262], [10.196, 0.261, 15.409], [4.198, 5.838, 15.069], [8.74, 0.468, 16.773], [3.495, 7.665, 13.074], [7.324, 3.174, 14.164], [3.66, 7.23, 17.214], [7.585, 8.978, 20.682], [1.004, 2.047, 17.317], [2.69, 5.206, 17.578], [10.096, 6.067, 15.296], [5.56, 6.598, 16.458], [0.568, 10.007, 13.172], [7.31, 1.89, 17.419], [1.096, 1.589, 13.267], [4.294, 10.289, 9.297], [7.948, 7.623, 13.535], [2.364, 3.571, 19.059], [9.562, 8.987, 18.912], [2.595, 3.83, 16.128], [5.763, 0.477, 17.039], [5.08, 8.856, 13.798], [8.533, 5.518, 14.083], [2.94, 8.845, 10.174], [1.663, 8.914, 15.225], [2.147, 8.749, 19.186], [2.52, 7.098, 15.287], [2.28, 9.245, 12.143]]}, "structure_after_r2SCAN": {"cell_angstrom": [10.5, 10.5, 30.0], "elements": "O Si Si O O O Si O O O O Si O Si Si O Si Si O O O Si Si O O O O O O O O O Si O O O Si Si O O O Si O O O O Si O Si O Si O O O O Si O O Si Si O O Si Si O O Si O Si O O O Hf O O Hf O O Hf O O O Hf Hf Hf O O Hf O O Hf O O Hf O O O Hf O O O O O O Hf Hf O O O O O O O O O O O Hf Hf O O O O O O Hf Hf O O Hf O O Hf Hf Hf O O O O Hf O Hf Hf Hf In O O O O In O O O O O In In In O O In In In O O O In In O O O O In In", "tags": "110111100111101011111011101101111001010000000011000001100111110010010000122122112221122122111222111111122111211212221221112122122211222221111221111111111111111111111111111111", "positions_angstrom": [[1.604, 2.788, 9.605], [1.772, 8.004, 9.25], [0.545, 3.571, 8.722], [6.307, 5.102, 12.753], [9.944, 4.067, 9.84], [8.418, 3.698, 11.856], [3.968, 0.696, 14.378], [4.433, 6.752, 5.135], [5.133, 9.379, 5.631], [9.016, 7.504, 11.841], [4.864, 5.52, 9.385], [8.505, 3.43, 10.261], [6.261, 7.386, 14.662], [8.955, 9.348, 6.771], [6.73, 1.553, 13.76], [5.259, 4.156, 5.191], [9.966, 6.797, 10.816], [0.193, 9.27, 14.237], [0.087, 0.651, 10.103], [6.865, 9.003, 12.546], [6.168, 3.086, 19.144], [8.358, 6.497, 8.025], [1.612, 1.22, 10.029], [2.498, 1.331, 14.76], [0.413, 3.431, 13.139], [4.256, 7.725, 7.572], [9.057, 6.502, 9.484], [0.392, 5.688, 11.594], [6.817, 6.023, 7.948], [7.226, 0.388, 14.741], [0.776, 8.703, 20.524], [9.584, 8.164, 14.685], [6.912, 10.186, 11.399], [9.848, 2.943, 7.747], [9.446, 10.3, 7.985], [7.048, 1.106, 12.232], [4.066, 5.213, 5.569], [1.132, 4.856, 12.807], [5.896, 3.523, 7.601], [5.955, 1.586, 5.675], [10.474, 4.151, 5.458], [6.244, 3.152, 6.055], [1.408, 8.662, 7.808], [2.59, 8.597, 5.568], [10.284, 9.016, 5.846], [8.441, 7.936, 7.345], [2.298, 2.117, 16.271], [8.388, 1.905, 9.7], [6.064, 0.06, 6.289], [7.864, 3.404, 5.868], [1.165, 8.214, 6.275], [2.559, 4.74, 5.121], [1.379, 4.453, 7.624], [5.46, -0.415, 10.773], [2.126, 1.009, 11.564], [1.242, 4.994, 6.073], [0.971, 6.608, 6.104], [2.429, 6.534, 9.032], [7.668, 4.296, 13.153], [9.12, 0.455, 9.466], [8.153, 9.99, 10.36], [7.169, 4.184, 9.745], [9.262, 3.897, 6.533], [3.867, 6.323, 8.362], [2.513, 0.548, 8.916], [5.434, 0.229, 7.789], [4.122, 8.143, 5.974], [0.548, 7.922, 10.276], [6.134, 4.733, 8.662], [9.126, 5.378, 7.175], [7.634, 10.082, 6.132], [3.843, 5.244, 7.168], [4.206, 1.988, 19.057], [5.99, 7.353, 22.571], [5.988, 10.077, 22.378], [0.758, 2.032, 19.096], [9.489, 7.353, 22.57], [7.741, 4.867, 24.332], [0.84, 7.317, 18.878], [0.752, 3.538, 20.485], [9.492, 10.076, 22.378], [0.738, 2.426, 24.382], [9.489, 3.574, 23.959], [9.567, 4.882, 20.248], [7.763, 1.936, 18.938], [4.238, 4.868, 24.333], [9.487, 2.102, 22.57], [4.173, 7.362, 18.86], [4.238, 7.676, 24.385], [7.739, 2.425, 24.388], [9.63, 9.835, 20.23], [7.699, 0.76, 20.657], [5.812, 0.511, 18.609], [9.49, 8.823, 23.961], [0.74, 7.675, 24.384], [0.74, 10.118, 24.335], [7.891, 9.396, 17.011], [2.46, 4.617, 20.316], [9.536, 6.269, 18.832], [4.36, 0.734, 20.726], [5.212, 5.492, 18.277], [7.64, 5.53, 20.628], [0.657, 0.78, 20.751], [0.738, 4.868, 24.333], [2.49, 3.573, 23.959], [8.103, 7.791, 18.205], [4.249, 6.074, 20.683], [0.998, 6.521, 16.781], [7.739, 10.116, 24.335], [9.203, 3.292, 19.089], [2.68, 4.586, 12.404], [9.491, 4.827, 22.375], [4.576, 10.093, 15.437], [2.49, 10.076, 22.378], [5.99, 4.827, 22.377], [5.99, 2.102, 22.572], [6.065, 8.142, 18.634], [5.99, 3.574, 23.96], [7.739, 6.238, 22.859], [2.518, 5.966, 18.782], [7.916, 6.421, 16.717], [0.803, 6.055, 20.688], [2.49, 2.102, 22.57], [9.602, 0.753, 18.725], [4.239, 2.426, 24.386], [4.239, 0.987, 22.861], [5.779, 4.77, 20.174], [7.74, 7.675, 24.387], [2.488, 4.827, 22.376], [2.49, 8.823, 23.96], [2.473, 0.86, 19.07], [4.31, 8.736, 20.437], [0.738, 6.237, 22.858], [5.99, 8.824, 23.961], [0.738, 0.987, 22.86], [2.489, 7.354, 22.568], [4.239, 10.117, 24.336], [4.156, 3.486, 20.514], [1.063, 5.869, 14.141], [2.542, 9.819, 20.301], [3.77, 1.888, 16.972], [7.738, 0.988, 22.861], [4.239, 6.238, 22.859], [6.067, 9.731, 20.223], [4.344, 5.325, 13.177], [5.094, 1.805, 14.02], [3.791, 10.238, 13.077], [10.27, 0.303, 14.728], [4.177, 5.316, 15.296], [9.343, 0.394, 16.56], [3.583, 7.436, 13.195], [7.374, 3.003, 14.092], [3.974, 7.337, 16.799], [7.926, 8.723, 20.182], [0.938, 1.577, 17.021], [2.947, 4.905, 17.027], [9.892, 6.123, 15.506], [5.831, 6.258, 16.335], [0.454, 9.696, 12.672], [7.742, 1.676, 17.005], [0.843, 1.47, 13.154], [4.259, 10.137, 9.215], [7.94, 7.426, 13.472], [2.483, 3.36, 18.635], [9.938, 8.73, 18.359], [2.025, 3.624, 15.854], [6.261, 0.116, 16.557], [5.16, 8.771, 13.69], [8.558, 5.39, 14.009], [2.929, 8.733, 10.172], [1.663, 8.888, 14.764], [2.501, 8.551, 18.689], [2.558, 7.117, 15.191], [2.346, 9.089, 12.126]]}, "run_times": ["melt and quench of 2 cells with the learned potential PET-MAD, 64 runs (174 atoms): 3,226 to 5,689 s each on 4 vCPUs (AMD EPYC, Intel Xeon).", "r²SCAN relaxation, 127 runs (174 atoms): 132 to 1,174 s each on 16 vCPUs (AMD EPYC, Intel Xeon).", "HSE06 single point, 4 runs (174 atoms): 539 to 1,012 s each on 16 vCPUs (AMD EPYC, Intel Xeon)."]}